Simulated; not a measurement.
{"formula": "Tl3Sn2TaSe6", "space_group": "C2/m", "property": "relaxed structure and formation energy", "method": {"name": "r²SCAN+rVV10", "program": "our DFT code"}, "notes": ["A learned potential took the relaxation's first steps, and DFT finished it. No distortion of lower symmetry was looked for, except any that an order of spins or orbitals brings, so the crystal may be unstable against one.", "The values with spin–orbit coupling rest on a further run, with no atom moved. All the others leave it out. In our tests on six compounds, our DFT code and VASP differed by 0.01 eV per atom on average in the coupling's effect on the formation energy.", "The hull is built from a list of measured and predicted phases of these elements, in the same method. Most of those were relaxed by a learned potential and then loosely by DFT, which in a few left the potential's cell as it was.", "In our tests the cohesive energies of 22 transition metals missed by 0.4 eV per atom on average, and a compound carries its elements' errors in proportion.", "Without spin–orbit coupling, which lowers free atoms of Tl, Pb, Bi and Po, the cohesive energy is too high.", "A label such as Tl1 counts that element's sites, in the structure's order.", "Our list of phases has no other structure of this formula, so none was compared.", "With spin–orbit coupling a gap in r²SCAN+rVV10 is usually too narrow, so it needn't be nearer the real one than the gap without."], "caution": "Some of these results are doubtful; see the notes after them.", "values": {"formation_energy_eV_per_atom": -0.608, "energy_above_hull_meV_per_atom": 3, "cohesive_energy_eV_per_atom": 3.82, "band_gap_eV": 0.48, "gap_is_direct": false, "least_direct_gap_eV": 0.5, "density_g_per_cm3": 7.65, "volume_Å3_per_atom": 27.21, "magnetic_order": "none", "formation_energy_with_spin_orbit_eV_per_atom": -0.57, "band_gap_with_spin_orbit_eV": 0.36, "least_direct_gap_with_spin_orbit_eV": 0.4, "dimensions_of_bonding": 3, "is_polar": false, "nearest_neighbours_Å": {"Ta–Se": 2.6, "Sn–Se": 2.91, "Tl–Se": 3.17}, "neighbours": {"Tl1": "6 Se (4 at 3.18 and 2 at 3.40 Å) [TlSe₆ octahedron, angles 71 to 109°]", "Tl2": "6 Se (2 at 3.17, 2 at 3.18 and 2 at 3.39 Å) [TlSe₆ octahedron, angles 72 to 103°]", "Sn": "6 Se (4 at 2.91 and 2 at 2.95 Å) [SnSe₆ octahedron, angles 78 to 97°]", "Ta": "6 Se (4 at 2.60 and 2 at 2.63 Å) [TaSe₆ octahedron]", "Se1": "1 Ta at 2.63 Å, 2 Sn at 2.95 Å and 3 Tl (2 at 3.18 and 1 at 3.40 Å)", "Se2": "1 Ta at 2.60 Å, 2 Sn at 2.91 Å and 3 Tl (1 at 3.17, 1 at 3.18 and 1 at 3.39 Å)"}, "lowest_mixture_of_other_formulas": [{"formula": "Tl3TaSe4", "space_group": "I-43m", "share_of_atoms": 0.667, "formation_energy_eV_per_atom": -0.677, "structure_is_from": "the Materials Project"}, {"formula": "SnSe", "space_group": "Pnma", "share_of_atoms": 0.333, "formation_energy_eV_per_atom": -0.478, "structure_is_from": "the Materials Project"}], "energy_above_that_mixture_meV_per_atom": 3}, "structure": {"cell": {"a": 7.188, "b": 12.333, "c": 7.729, "beta": 107.59}, "sites": [["Tl", "2a", 0, 0, 0], ["Tl", "4g", 0, 0.3276, 0], ["Sn", "4h", 0, 0.1663, 0.5], ["Ta", "2d", 0, 0.5, 0.5], ["Se", "4i", 0.2706, 0, 0.7078], ["Se", "8j", 0.216, 0.35, 0.6991]], "relaxed_in": "r²SCAN+rVV10", "before_relaxation": {"source": "a calculated one from the Alexandria database", "space_group": "C2/m", "cell": {"a": 7.287, "b": 12.53, "c": 7.844, "beta": 107.73}, "sites": [["Tl", "2a", 0, 0, 0], ["Tl", "4g", 0, 0.33, 0], ["Sn", "4h", 0, 0.1666, 0.5], ["Ta", "2d", 0, 0.5, 0.5], ["Se", "4i", 0.2713, 0, 0.7048], ["Se", "8j", 0.2151, 0.351, 0.6982]]}}, "notes_on_the_results": {"notes": ["With a gap as narrow as this crystal's, r²SCAN+rVV10 can put the wrong valley lowest, as it does in Ge.", "Through its 6 Se, each Tl shares edges with 6 Tl, 4 Sn and 2 Ta, and corners with 4 Sn and 2 Ta. Through its 6 Se, Sn shares edges with 6 Tl, 3 Sn and 3 Ta, and corners with 6 Tl. Through its 6 Se, Ta shares edges with 6 Tl and 6 Sn, and corners with 6 Tl.", "The formation energy is relative to hcp Tl, grey Sn, bcc Ta and trigonal Se.", "No moments survive from a start with parallel spins.", "The band gap is indirect, from the zone-boundary point k = (0, 1, 0) to the zone-boundary point k = (0, 1, 0.5). The least direct gap lies at the zone-boundary point k = (0.5, 0.5, 0). Here k is in the reciprocal axes of the conventional cell.", "Spin–orbit coupling changes the gap by at most a third, and on average narrows the direct gaps by under a third of the least one, so the bands are taken not to be inverted by it.", "In r²SCAN+rVV10, a gap as narrow as this crystal's is often half the real one, or less."], "on_the_method": {"known_error": "On compounds with a large volume per atom in our tests, it missed measured formation enthalpies by 0.06 eV per atom and volumes by 1.7% on average. Its competing phases and elements may have used any of our builds. Put on one zero, their energies agreed within 0.13 meV per atom in nine of ten, but about one magnetic run in fifty ended in another state."}}, "run_times": {"relaxation_and_ground_state": ["The learned potential PET-MAD, first guess at the structure, which DFT may not use (12 atoms): 12 s on 4 vCPUs (AMD EPYC).", "Our DFT code, r²SCAN+rVV10 single point, 2 runs (12 atoms): 12 s (32 k-points) and 22 s (30 k-points, spin-polarised) on 4 vCPUs (Intel Xeon).", "Our DFT code, r²SCAN+rVV10 single point (12 atoms, 192 k-points): 13 s on 16 vCPUs (Intel Xeon).", "Our DFT code, r²SCAN+rVV10 relaxation, 2 runs (12 atoms): 11 s (135 k-points, 2 steps) and 13 s (63 k-points, 6 steps) on 16 vCPUs (Intel Xeon).", "Our DFT code, r²SCAN+rVV10 single point with band energies, 2 runs (12 atoms, 84 k-points): 9 s (bands at 58 k-points) and 15 s (bands at 137 k-points) on 16 vCPUs.", "Our DFT code, r²SCAN+rVV10+SOC single point with band energies, 2 runs (12 atoms, 32 k-points): 9 s (bands at 9 k-points) and 24 s (with a search for the band edges over many further k-points) on 16 vCPUs.", "Together these used 28 vCPU-minutes."]}}